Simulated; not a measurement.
{"formula": "CrMo2Te6", "space_group": "C2/m", "property": "plasma frequency and Fermi velocity", "method": {"name": "r²SCAN+rVV10", "program": "The DFT code and BoltzTraP2 26.3.1", "known_error": "In our tests on 28 metals, its plasma frequencies missed the measured ones by 13% in the median and were mostly too high, most of all in the magnets Fe and FeSn, at 1.7 and 2.6 times the measured."}, "notes": ["BoltzTraP2 interpolated the bands from 626 irreducible k-points. The sums over the Fermi surface are at 300 K, without spin–orbit coupling, averaged over magnetic domains. The plasma frequency is Drude's, unscreened. All electrons are taken to have one mean free path λ, which isn't calculated. Correlations that make electrons heavier are left out.", "These are the figures of the magnetic order that is given, and can change much with that order.", "The remaining notes are on the crystal's structure and ground state.", "r²SCAN+rVV10 can give a metal moments that are too large, or that the real one lacks, and can choose the wrong order."], "values": {"plasma_frequency_eV": 2.02, "rms_fermi_velocity_1e5_m_per_s": 3.63, "resistivity_times_mean_free_path_1e-16_ohm_m2": 46.5, "lowest_plasma_frequency_eV": 1.61, "highest_plasma_frequency_eV": 2.5, "resistivity_times_mean_free_path_along_best_axis_1e-16_ohm_m2": 31.2, "resistivity_times_mean_free_path_along_worst_axis_1e-16_ohm_m2": 70.4}, "structure": {"cell": {"a": 14.702, "b": 3.544, "c": 9.223, "beta": 106.63}, "sites": [["Cr", "2a", 0, 0, 0], ["Mo", "4i", 0.3024, 0, 0.6213], ["Te", "4i", 0.0439, 0, 0.3048], ["Te", "4i", 0.3277, 0, 0.3434], ["Te", "4i", 0.3553, 0, 0.9452]], "relaxed_in": "r²SCAN+rVV10", "starting_structure": "a calculated one from the Alexandria database"}, "ground_state": {"method": "r²SCAN+rVV10", "program": "dft", "energy_above_hull_meV_per_atom": 37, "magnetic_order": "antiferromagnetic"}, "notes_on_the_results": {"notes": ["The plasma frequency is 2.50 eV along b, 1.84 at 23° from [101] and 1.61 at 4° from [10−1], with a root mean square of 2.02. On their own k-mesh, these sums have 0.30 states per eV and atom at the Fermi level.", "The resistivity times λ is 31.2 × 10⁻¹⁶ Ω m² along b, 54.9 at 27° from [101] and 70.4 along [10−1], with a harmonic mean of 46.5."]}, "run_times": {"this_property": ["r²SCAN+rVV10 single point with band energies, 6 runs (18 atoms, 245 k-points, spin-polarised): from 89 s (bands at 86 k-points) to 2.8 min (bands at 320 k-points) on 16 vCPUs (AMD EPYC), summing to 14 min.", "BoltzTraP2, band interpolation and Boltzmann transport, 3 runs (18 atoms, 12 bands): from 2 s (86 irreducible k-points) to 4 s (626 irreducible k-points) on 4 vCPUs (AMD EPYC), summing to 8 s.", "Together these used 3.6 vCPU-hours."]}}